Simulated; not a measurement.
{"formula": "MgAu4Zn2Ga", "space_group": "R-3m", "property": "Mössbauer parameters", "of": {"nucleus": "197Au"}, "method": {"name": "r²SCAN", "program": "dft", "known_error": "Those of linear gold(I) were 11 to 38% too small, and those of square-planar gold(III) up to 1.9 mm/s off, most of all where the measured one is near zero."}, "notes": ["Spin–orbit coupling is left out, which can move the gradients at and beside Au. In our tests it moved some heavy elements' by next to nothing, and Bi's in Bi₂Se₃ by over half.", "The line was fitted to shifts from −1.47 to +2.45 mm/s, so one outside that range may be further off."], "caution": "Some of these results are doubtful; see the notes after them.", "structure": {"cell": {"a": 4.509, "c": 22.224}, "sites": [["Mg", "3a", 0, 0, 0], ["Au", "6c", 0, 0, 0.1265], ["Au", "6c", 0, 0, 0.3785], ["Zn", "6c", 0, 0, 0.2546], ["Ga", "3b", 0, 0, 0.5]], "relaxed_in": "r²SCAN", "starting_structure": "a calculated one from the Alexandria database"}, "values": {"sites": {"Au1": {"isomer_shift_mm_per_s": null, "quadrupole_splitting_mm_per_s": 0.11}, "Au2": {"isomer_shift_mm_per_s": null, "quadrupole_splitting_mm_per_s": null}}}, "ground_state": {"method": "r²SCAN", "program": "dft", "energy_above_hull_meV_per_atom": 60, "magnetic_order": "none"}, "notes_on_the_results": {"notes": ["The parameters are for atoms at rest. Velocities are for the γ ray of 77.3 keV. The splitting has the sign of eQVzz, for the ground level's tabulated quadrupole moment Q of +547 mb (Stone, IAEA, INDC(NDS)-0833, 2021). A site's number counts its element's sites in the structure's order.", "At Au1 the isomer shift comes out as +1.97 mm/s.", "At Au1, a coarser mesh of k-points changes the quadrupole splitting by 0.05 mm/s.", "So its gradient, in 10²¹ V/m², isn't given as a value: Vzz = +1.07 along c (along its bonds to Mg and Zn) and η = 0.", "At Au2 the isomer shift comes out as +3.06 mm/s.", "At Au2 the calculation gives a quadrupole splitting of 0.00 mm/s, from Vzz = −0.025 along c (along its bonds to Ga and Zn) and η = 0 (a coarser mesh of k-points changes it by 0.01 mm/s), with Vzz in 10²¹ V/m². The mesh changes the quadrupole splitting by more than its size, so it isn't given as a value.", "By Löwdin's projections in the DFT code, Au1's d orbitals hold 9.73 electrons, and dxy + dx²−y² − (dxz + dyz)/2 − dz² is −0.03, with z along the axis of Vzz; Au2's d orbitals hold 9.78 electrons, and dxy + dx²−y² − (dxz + dyz)/2 − dz² is +0.03, with z along the axis of Vzz. These counts move charge from anions to cations, so they compare only between sites with like neighbours, and to about 0.03 electron. A positive imbalance makes Vzz more positive, but uneven p orbitals, which aren't counted, often outweigh it.", "The isomer shift is against a source in Pt, from the density at the nucleus by a straight line that is fitted to the measured shifts of 12 sites. It misses those by nearly a fifth of their range, so the shift isn't given as a value."]}, "run_times": {"this_property": ["r²SCAN single point with electric field gradients (8 atoms, 2,916 k-points): 54 s on 4 vCPUs (Intel Xeon).", "r²SCAN single point with electric field gradients on a coarser k-mesh as a check (8 atoms, 1,372 k-points): 25 s on 4 vCPUs (Intel Xeon).", "r²SCAN single point (8 atoms, 864 k-points): 29 s on 4 vCPUs (AMD EPYC).", "Together these used 7.2 vCPU-minutes."]}}